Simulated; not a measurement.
{"formula": "MgZnO2", "space_group": "Pmc2_1", "property": "a dopant's or impurity's charge states, levels and formation energy", "of": {"defect": "Hf on Mg's site"}, "series": ["Guests on Mg's site in MgZnO2 (Pmc2_1)", "Hf on Mg's site in different crystals"], "results": {"r²SCAN": {"method": {"name": "r²SCAN supercell at one k-point, searched from several starting structures in PBEsol, corrected for its size, and set against HSE06's band edges, with the energies of the states that are stable or nearly so from a larger supercell of 160 atoms", "program": "VASP 6.6.1 for the supercells and the alignment of the band edges, and our DFT code for the host's permittivities, gap in HSE06 and competing phases, with our own scripts for the search, the relaxations and the size correction", "known_error": "As it's run here, against 33 measured levels of 4d and 5d metals on a site (21 in Si or Ge), this method was 0.18 eV off on average, or 14% of the gap (35% at worst), and mostly too high, where guessing mid-gap is 26% off. Any that it didn't find in the gap (5) count as at its edge. That passed our mark. The tests of the method as it's run here weren't blind: the calculation, and our rules for which values count, were refined after results on those cases had been seen, though nothing was fitted to them. Formation energies were checked only for 8 interstitial 3d metals in Si, and were 0.43 eV (16%) from measured ones on average, and mostly too low.", "formation_energies": "They are VASP's, all raised by 0.03 eV, which is our DFT code's difference from it on single points at a charge of +2, each with its own elements. That is because VASP's PAW files here are lighter."}, "values": {"host_band_gap_in_HSE06_eV": 3.87, "stable_charges": [2, 1], "further_charges_may_be_stable": true, "transition_levels": [{"charges": "+2/+1", "above_valence_band_eV": null, "below_conduction_band_eV": null}], "formation_energy_with_fermi_level_at_valence_band_top_eV": {"+2": -4.45, "+1": null}, "formation_energy_with_fermi_level_in_mid_gap_eV": -0.59, "growth_for_these_energies": {"favours_the_defect": "most", "chemical_potentials_from_elements_at_0_K_eV": {"Hf": -4.84, "Mg": -2.66}, "in_equilibrium_with": ["the phases into which the crystal would decompose, in its place", "elemental Zn", "solid ZnO from the Materials Project", "solid MgO from the Materials Project", "solid HfO₂ from the Materials Project"]}}, "bader_charges": {"method": "Bader's partition of r²SCAN's density in our DFT code, on VASP's structures and spins, in units of e. They are usually much smaller than formal charges.", "by_the_cell's_charge": {"+2": {"guest": 2.58, "atom_that_it_replaces": 1.74, "nearest_neighbours": [{"element": "O", "count": 4, "mean_charge": -1.39, "in_the_perfect_crystal": -1.5}]}}}, "second_code": {"method": "Our DFT code repeated the stable states in r²SCAN as single points on VASP's structures and spins, with its own PAW files and its own energies of the elements. It then searched each for a lower electronic state, with the spin free and the atoms held. The structures, the band edges, any change in a larger supercell and any hydrogen-like estimate are taken from the first calculation, so those aren't checked.", "formation_energy_from_the_elements_in_mid_gap": {"VASP_eV": -2.8, "dft_eV": -2.77, "difference_as_percent": 1.2}, "search_by_charge": {"+2": "It found no state more than 0.05 eV lower."}}}, "HSE06": {"method": {"name": "HSE06 supercell at one k-point, with the atoms relaxed from where r²SCAN left them after a search in PBEsol, and corrected for its size, with r²SCAN's changes of energy in a larger supercell of 160 atoms", "program": "Our DFT code, after the semilocal runs in VASP 6.6.1, with our own scripts for the search, the relaxations and the size correction", "known_error": "As it's run here, against 33 measured levels of 4d and 5d metals on a site (21 in Si or Ge), this method was 0.12 eV off on average, or 10% of the gap (32% at worst), and mostly too high, where guessing mid-gap is 26% off. Any that it didn't find in the gap (6) count as at its edge. That passed our mark. The tests of the method as it's run here weren't blind: the calculation, and our rules for which values count, were refined after results on those cases had been seen, though nothing was fitted to them."}, "values": {"host_band_gap_eV": 3.87, "stable_charges": null, "transition_levels": [{"charges": "+2/+1", "above_valence_band_eV": null, "below_conduction_band_eV": null}, {"charges": "+1/0", "above_valence_band_eV": null, "below_conduction_band_eV": null}]}}, "DD-RSH-CAM": {"method": {"name": "DD-RSH-CAM supercell at one k-point, with the atoms relaxed from where r²SCAN left them after a search in PBEsol, and corrected for its size, with r²SCAN's changes of energy in a larger supercell of 160 atoms", "program": "Our DFT code, after the semilocal runs in VASP 6.6.1, with our own scripts for the search, the relaxations and the size correction", "known_error": "As it's run here, against 31 measured levels of 4d and 5d metals on a site (21 in Si or Ge), this method was 0.17 eV off on average, or 13% of the gap (32% at worst), and mostly too high, where guessing mid-gap is 25% off. Any that it didn't find in the gap (6) count as at its edge. That passed our mark. It gave no value for 2 more. The tests of the method as it's run here weren't blind: the calculation, and our rules for which values count, were refined after results on those cases had been seen, though nothing was fitted to them."}, "values": {"host_band_gap_eV": 5.73, "stable_charges": null, "transition_levels": [{"charges": "+2/+1", "above_valence_band_eV": null, "below_conduction_band_eV": null}, {"charges": "+1/0", "above_valence_band_eV": null, "below_conduction_band_eV": null}]}}}, "agreement": "This defect has settled charges or levels only in r²SCAN, so no other functional confirms them.", "formation_energy_from_the_elements_in_mid_gap": {"about": "The guest comes from its element at 0 K, and any atom that it replaces returns to its own, so no compound limits their chemical potentials. The Fermi level is in the middle of HSE06's gap, and each method has its own lowest charge there. The elements have r²SCAN's structures and magnetic orders in each method, but for weak moments and moves worth under 0.05 eV, and any change that r²SCAN found in a larger supercell is added in each. Unless it's noted otherwise, the r²SCAN and rev-vdW-DF2 values are VASP's, shifted by our DFT code's difference from it on single points in r²SCAN. The HSE06 value comes from the same code and supercells as its levels, with no dispersion forces. The rev-vdW-DF2 value comes from single points in VASP on r²SCAN's structures and spins, at each charge within 0.5 eV of the lowest in r²SCAN. HSE06's and rev-vdW-DF2's formation energies haven't been checked against measurements. HSE06's value rests on elemental Hf, and a hybrid is poorly suited to a metal with partly filled d bands.", "r²SCAN": {"program": "VASP, shifted towards our DFT code", "charge": 2, "energy_eV": -2.77}, "HSE06": {"program": "our DFT code", "charge": 2, "energy_eV": -2.79, "by_charge_with_fermi_level_at_valence_band_top_eV": {"+2": -6.65}}, "rev-vdW-DF2": {"program": "VASP, shifted towards our DFT code", "charge": 2, "energy_eV": -2.44}, "agreement": {"on_the_sign": "they agree", "spread_eV": 0.35, "spread_as_percent_of_the_mean_size": 13}}, "explaining_quantities": {"about": "These are for the first supercell, and the charges that came out stable, except those whose energy is only an estimate. Each functional relaxes from the last one's structure, and stops once it's predicted to gain under 8 meV more (16 in r²SCAN, after its first step), so distances may be a few hundredths of an Å off its own minimum, or still the last one's. One k-point can split bonds that should be equal, by as much as 6% for a soft centre in a narrow gap, and so a splitting of that size doesn't show a real distortion. A guest's move off its site may be false too. Orbitals are Kohn–Sham ones at the supercell's one k-point, which misses the band edges, and count from that functional's own valence-band top with no correction for the cell's charge, so they aren't transition levels. The nearest atoms needn't all be bonded.", "host_band_edges_on_r²SCAN's_structure_with_the_mean_potentials_aligned": {"r²SCAN": {"valence_band_top_eV": 0.0, "conduction_band_bottom_eV": 2.66}, "HSE06": {"valence_band_top_eV": -0.92, "conduction_band_bottom_eV": 2.95}}, "host_static_permittivity_in_r²SCAN_principal_values": [6.5, 6.9, 7.7], "r²SCAN": {"moments_and_shares": "within VASP's atomic spheres", "nearest_atoms_of_the_replaced_atom_Å": {"O": [1.96, 1.96, 1.97, 1.97]}, "by_charge": {"+2": {"no_atom_moved_in_this_functional": true, "nearest_atoms_Å": {"O": [1.95, 1.96, 1.96, 1.96]}, "guest_off_its_site_Å": 0.07, "largest_move_of_a_host_atom_Å": 0.17, "the_cell's_moment_μB": 0, "highest_filled_orbital": {"eV": -0.19, "percent_on_the_guest": 0}, "lowest_empty_orbital": {"eV": 3.28, "percent_on_the_guest": 2}}}}, "HSE06": {"moments_and_shares": "Hirshfeld's and Voronoi's, in our DFT code", "nearest_atoms_of_the_replaced_atom_Å": {"O": [1.96, 1.96, 1.97, 1.98]}, "by_charge": {"+2": {"is_settled": false, "nearest_atoms_Å": {"O": [1.96, 1.96, 1.97, 1.98]}, "guest_off_its_site_Å": 0.08, "largest_move_of_a_host_atom_Å": 0.16, "the_cell's_moment_μB": 0, "highest_filled_orbital": {"eV": -0.19, "percent_on_the_guest": 0}, "lowest_empty_orbital": {"eV": 4.53, "percent_on_the_guest": 2}}}}, "DD-RSH-CAM": {"moments_and_shares": "Hirshfeld's and Voronoi's, in our DFT code", "nearest_atoms_of_the_replaced_atom_Å": {"O": [1.96, 1.96, 1.96, 1.97]}, "by_charge": {"+2": {"is_settled": false, "nearest_atoms_Å": {"O": [1.95, 1.95, 1.96, 1.97]}, "guest_off_its_site_Å": 0.08, "largest_move_of_a_host_atom_Å": 0.15, "the_cell's_moment_μB": 0, "highest_filled_orbital": {"eV": -0.24, "percent_on_the_guest": 0}, "lowest_empty_orbital": {"eV": 6.4, "percent_on_the_guest": 2}}}}}, "structure": {"host": {"relaxed_in": "r²SCAN", "relaxed_by": "our DFT code", "cell": {"a": 3.265, "b": 5.614, "c": 5.153}, "sites": [["Mg", "2a", 0, 0.1706, 0], ["Zn", "2b", 0.5, 0.333, 0.5002], ["O", "2a", 0, 0.1638, 0.6163], ["O", "2b", 0.5, 0.3324, 0.1146]], "starting_structure": "an ordered model of a disordered alloy, made by putting other elements into a structure from the Materials Project or the Crystallography Open Database and relaxing it with the learned potential PET-OMat"}, "defect_in_r²SCAN": {"supercell_vectors_Å": [[-6.529, 5.614, 5.153], [-6.529, 5.614, -5.153], [-6.529, -5.614, 5.153]], "the_16_nearest_atoms_from_the_guest_by_charge_Å": {"+2": [["O", 0.0, -1.88, 0.54], ["O", -1.65, 0.92, 0.51], ["O", 1.65, 0.92, 0.51], ["O", 0.0, -0.05, -1.96], ["O", 0.0, -0.04, 2.94], ["Zn", 1.7, 0.94, 2.59], ["Zn", -1.7, 0.94, 2.59], ["Mg", 0.0, -1.98, 2.57], ["Zn", 1.66, 2.89, -0.1], ["Zn", -1.66, 2.89, -0.1], ["Zn", 1.69, 0.94, -2.72], ["Mg", -3.34, 0.0, -0.08], ["Mg", 3.34, 0.0, -0.08], ["Zn", -1.69, 0.95, -2.72], ["Mg", 0.0, -1.94, -2.73], ["Zn", 1.71, -2.89, -0.1]]}}}, "notes": {"on all the methods": ["Charges from +2 to 0 were calculated, in a supercell of 64 atoms whose images lie 10.0 Å apart. There, at one mean-value k-point, away from Γ, VASP relaxed 16 defect structures with PBEsol, and then, with r²SCAN, the best at each charge that the defect held. A relaxation stops, often at its first step in the second functional, once it is predicted to gain under 4 meV more in the first or 8 meV in the second (16 after its first step), and that gain is counted. One that runs out of steps may have up to 50 meV left. The size correction (after Kumagai and Oba) uses a static permittivity of 6.5 to 7.7 by axis. Of the structures in PBEsol, 4 began from random distortions, at a charge of +2. Where PBEsol left other forms near the best there, the lowest few were relaxed in r²SCAN too. That stage found no clearly lower state that is counted.", "Only the nearest neighbours are listed, so longer bonds may be left out.", "Every value leaves out spin–orbit coupling, which in r²SCAN hardly changes the host's gap. It is strong in the 5d shell of Hf, so any level or spin that involves that shell is less sure.", "The host was relaxed with its symmetry kept. On a coarser k-mesh that both codes took, VASP's gap with the supercell's PAW files differs from our DFT code's in HSE06 by −0.040 eV (−1.0%), and in DD-RSH-CAM by −0.059 eV (−1.0%). The conduction-band bottom is set by our DFT code's gap, so depths below it from VASP's cells would change by as much against VASP's own.", "DD-RSH-CAM's share of exact exchange comes from the electronic permittivity in r²SCAN, and wasn't made self-consistent. Fitted to the screening in the random-phase approximation on r²SCAN's bands, its inverse range is 1.39 Å⁻¹.", "The search can still miss a lower structure. In 91 settled defects of a random sample, twelve further random starting structures at each charge that they held lowered the least energy at some Fermi level by over 0.1 eV in 11, in r²SCAN's first supercell. The median of those falls was 0.4 eV (17% of the gap), and the largest 1.9 eV. Counting unstable charges too, 27 of 424 states fell by over 0.1 eV. This record's values include no such further random structures.", "To scale any error here, 0.1 eV is 2.6% of this crystal's gap in HSE06. The tests and other runs of ours that the methods' notes cite mostly used earlier builds of the programs."], "on r²SCAN": ["Aligned by the mean electrostatic potential, HSE06's valence-band top lies 0.92 eV below r²SCAN's, and its conduction-band bottom 0.29 eV above r²SCAN's, whose gap is 2.66 eV with the supercell's settings. Unless it is said below, a deep level stays put while those edges move, so its depth changes by that edge's shift.", "With r²SCAN, VASP also relaxed the states that are stable or nearly so in a larger supercell, of 160 atoms whose images lie 13.1 Å apart, and corrected them likewise. That changed their energies by −0.04 eV at +2. The results include those changes, while the structures are the first cell's. Any other charge takes the change of the nearest one that was repeated. Counting from the valence-band top, the first cell alone gave (+2/+1) not settled; (+1/0) not settled.", "The level (+2/+1) isn't settled: at a charge of +1, no state was found that holds its electron, but with a calculated band mass of 0.3 free-electron masses that would be bound too tightly for a hydrogen-like model. It isn't known whether the defect can turn negative.", "At a charge of +2, it has 4 O at 1.96 Å, where Mg had 4 O at 1.97 Å.", "These energies put the crystal 51 meV per atom above its competing phases of other formulas, so it is taken as level with them, which narrows the chemical potentials' range or fixes them.", "Where Hf has a partly filled d or f shell, its levels are less sure, since r²SCAN misplaces such a shell.", "These further numbers aren't settled. With a calculated band mass of 0.3 free-electron masses, a hydrogen-like model would bind the electron at a charge of +1 by roughly 0.34 eV, though it doesn't hold for so tight an orbit.", "Whether a charge more negative than +1 is stable isn't known, since that turns on an energy that this method can't give.", "These numbers aren't settled, and are only for information. With the Fermi level at the valence-band top, the formation energy came out at −0.84 eV or less at a charge of +1 and 2.95 eV or less at 0. A bound isn't a run's energy, but that of the next charge with a weakly bound carrier added.", "O₂ is taken as no richer than at 1000 K and 1 bar, and all else is at 0 K. With the Fermi level less than 2.23 eV above the valence-band top its energy is below zero, so it would form until it had pushed the Fermi level back. No growth is in equilibrium with so unstable a crystal. ", "HSE06 often makes so wide a gap too narrow, by a few tenths of an eV or, in the widest, by over 2 eV, so levels may lie further from one edge or both than is given, and one just inside the true gap may be missed. The edges' error also passes into the formation energies of charged states, and of those with a shallow or localised carrier.", "The chemical potentials rest on energies at 0 K in r²SCAN, by our DFT code, of the elements, the host and any competing phases, each relaxed within its symmetry and searched for lower magnetic states in small cells. Those phases were picked from lists of known and predicted crystals by earlier calculations and learned potentials' estimates, so one may have been missed. Unmeasured cells that seem to be only the host with a little of the guest weren't counted."], "on HSE06": ["Our DFT code then relaxed the perfect cell and two of the defect's structures in HSE06, on the same lattice. The perfect cell's atoms moved by up to 0.01 Å, which gained 0.01 eV, and the defect's structures were given the same moves beforehand. The valence-band top and the gap of 3.87 eV are HSE06's by our DFT code for the crystal's own cell, whose atoms were relaxed likewise, but on a k-mesh and with its symmetry kept. That hardly changed the gap.", "At each structure's end our DFT code searched for a lower electronic state, with the net spin free. The atoms were held in that search, so it can miss a state that is lower only once they have moved. For the states that count it found none more than 0.03 eV lower.", "With r²SCAN, VASP also relaxed the states that are stable or nearly so in a larger supercell, of 160 atoms whose images lie 13.1 Å apart, and corrected them likewise. That changed their energies by −0.04 eV at +2. HSE06 wasn't run in that cell, and its energies at those charges are given the same changes. Any other charge takes the change of the nearest one that was repeated.", "As the Fermi level rises through the gap, the defect's charge seems to go from +2 to +1, then 0. (+2/+1) isn't settled: at a charge of +1, no state was found that holds its electron, but with a calculated band mass of 0.3 free-electron masses that would be bound too tightly for a hydrogen-like model. (+1/0) isn't settled: at a charge of +1, no state was found that holds its electron, but with a calculated band mass of 0.3 free-electron masses that would be bound too tightly for a hydrogen-like model. It isn't known whether the defect can turn negative.", "Counting from the valence-band top, the study from r²SCAN's energies, in the same gap, has (+2/+1) not settled; (+1/0) not settled. Not all of that study's levels are settled.", "At a charge of +2, it has 4 O at 1.97 Å, where Mg had 4 O at 1.97 Å.", "In HSE06 some of the charge is in a band at a charge of +1, so that state is left out.", "The defect's own relaxation in HSE06 gained 0.01 eV at +2.", "Where Hf has a partly filled d or f shell, its levels are less sure, since its starting structures and spins come from semilocal functionals, and a hybrid too can misplace such a shell.", "These further numbers aren't settled. A state at a charge of +1 isn't counted, since some of the charge is in a band. If it is counted, then by HSE06's own states, at +2 and +1, (+2/+1) lies 0.16 eV below the conduction-band bottom. The energy of so spread an electron depends on the cell. At its one k-point, the perfect crystal's lowest empty level lies 0.88 eV above the conduction-band bottom, and the electron gains up to 0.17 eV by exchange with itself.", "HSE06 often makes so wide a gap too narrow, by a few tenths of an eV or, in the widest, by over 2 eV, so levels may lie further from one edge or both than is given, and one just inside the true gap may be missed."], "on DD-RSH-CAM": ["Our DFT code then relaxed the perfect cell and two of the defect's structures in DD-RSH-CAM, on the same lattice. The perfect cell's atoms moved by up to 0.01 Å, which gained 0.01 eV, and the defect's structures were given the same moves beforehand. The valence-band top and the gap of 5.73 eV are DD-RSH-CAM's by our DFT code for the crystal's own cell, whose atoms were relaxed likewise, but on a k-mesh and with its symmetry kept. That widened the gap by 0.01 eV. DD-RSH-CAM's share of exact exchange falls from 100% at short range to 30% at long range, which is the inverse of the crystal's electronic permittivity, and is half way between at 0.3 Å.", "At each structure's end our DFT code searched for a lower electronic state, with the net spin free. The atoms were held in that search, so it can miss a state that is lower only once they have moved. For the states that count it found none more than 0.03 eV lower.", "With r²SCAN, VASP also relaxed the states that are stable or nearly so in a larger supercell, of 160 atoms whose images lie 13.1 Å apart, and corrected them likewise. That changed their energies by −0.04 eV at +2. DD-RSH-CAM wasn't run in that cell, and its energies at those charges are given the same changes. Any other charge takes the change of the nearest one that was repeated.", "As the Fermi level rises through the gap, the defect's charge seems to go from +2 to +1, then 0. (+2/+1) isn't settled: at a charge of +1, no state was found that holds its electron, but with a calculated band mass of 0.3 free-electron masses that would be bound too tightly for a hydrogen-like model. (+1/0) isn't settled: at a charge of +1, no state was found that holds its electron, but with a calculated band mass of 0.3 free-electron masses that would be bound too tightly for a hydrogen-like model. It isn't known whether the defect can turn negative.", "Counting from the valence-band top, the study from r²SCAN's energies, in HSE06's gap of 3.9 eV, has (+2/+1) not settled; (+1/0) not settled. Not all of that study's levels are settled.", "At a charge of +2, it has 4 O at 1.96 Å, where Mg had 4 O at 1.97 Å.", "In DD-RSH-CAM some of the charge is in a band at a charge of +1, so that state is left out.", "The defect's own relaxation in DD-RSH-CAM gained 0.01 eV at +2.", "Where Hf has a partly filled d or f shell, its levels are less sure, since its starting structures and spins come from semilocal functionals, and a hybrid too can misplace such a shell.", "These further numbers aren't settled. A state at a charge of +1 isn't counted, since some of the charge is in a band. If it is counted, then by DD-RSH-CAM's own states, at +2 and +1, (+2/+1) lies 0.58 eV below the conduction-band bottom. The energy of so spread an electron depends on the cell. At its one k-point, the perfect crystal's lowest empty level lies 0.90 eV above the conduction-band bottom, and the electron gains up to 0.57 eV by exchange with itself.", "In our tests on oxides of Zn, Cd or main-group metals, DD-RSH-CAM's gap was usually wider than the measured one, in nine of them by 0.7 eV on average. So this gap may be too wide, and levels may lie nearer one edge or both than is given."]}, "run_times": ["HSE06 single point, with a search for lower states, in our DFT code (64 atoms): 159 s on 8 vCPUs (AMD EPYC).", "HSE06 relaxation, with a search for lower states, in our DFT code, 3 runs (64 atoms): 133 to 443 s each on 8 vCPUs (AMD EPYC).", "HSE06 band edges of the host in our DFT code (8 atoms): 12 s on 16 vCPUs (AMD EPYC).", "HSE06 relaxation of the host's own cell in our DFT code (8 atoms): 16 s on 8 vCPUs (AMD EPYC).", "HSE06 band edges of the host in our DFT code (8 atoms): 24 s on 8 vCPUs (AMD EPYC).", "DD-RSH-CAM single point, with a search for lower states, in our DFT code (64 atoms): 240 s on 8 vCPUs (AMD EPYC).", "DD-RSH-CAM relaxation, with a search for lower states, in our DFT code, 3 runs (64 atoms): 191 to 701 s each on 8 vCPUs (AMD EPYC, Intel Xeon).", "DD-RSH-CAM band edges of the host in our DFT code (8 atoms): 14 s on 16 vCPUs (AMD EPYC).", "DD-RSH-CAM relaxation of the host's own cell in our DFT code (8 atoms): 81 s on 8 vCPUs (Intel Xeon).", "DD-RSH-CAM band edges of the host in our DFT code (8 atoms): 54 s on 8 vCPUs (Intel Xeon).", "HSE06 single point of a reference in our DFT code, 2 runs (2 atoms): 24 to 61 s each on 8 vCPUs (AMD EPYC).", "r²SCAN single point, with a search for lower states, in our DFT code, 2 runs (64 atoms): 29 to 34 s each on 8 vCPUs (AMD EPYC).", "r²SCAN single point of a reference in our DFT code, 2 runs (2 atoms): 4 to 7 s each on 8 vCPUs (AMD EPYC)."]}